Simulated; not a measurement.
{"step": "cyclo[CH(SiI2)CHCHCHCH]* → (Cp)* + SiI2*", "abbreviations": {"Cp": "cyclopentadienyl, C5H5"}, "face": "C54-TiSi₂(111)", "about": "Part of a network of reactions for the thermal atomic layer deposition of TiSi2 on itself. The slab was cut from the crystal at rev-vdW-DF2's lattice (a = 4.805, b = 8.267, c = 8.541 Å), and is 6.9 Å thick, with its lowest 42% of atoms held and Si outermost. In rev-vdW-DF2 it had the lowest surface energy of 26 endings of 9 low-index faces that aren't polar, each in its smallest cell, at chemical potentials midway between those of the film's equilibria with its two neighbouring solids. In rev-vdW-DF2's tests of this slab with Cl, CO and an adatom, a finer k-mesh than the energies' moved an energy of adsorption by up to 0.01 eV (1.1%), a wider cell (where the site was the same) by 0.006 eV (0.5%), and more held layers by 0.04 eV (3.5%), where the percentages are of those energies' mean size. The film is taken to be this form of the crystal, though it may grow in another, or be amorphous.", "method": "Plane-wave PAW DFT in our DFT code. rev-vdW-DF2 made the structures and vibrations, from starts that learned potentials proposed, and r²SCAN+rVV10, optB88-vdW and RPBE are single points on those structures. optB88-vdW is close kin to rev-vdW-DF2, so their agreement shows little, and RPBE has no dispersion, so it binds large fragments too weakly. A star marks what is adsorbed. Each fragment is alone in its cell on a clean face, where a film that grows is crowded and rough. Energies are electronic, with no zero-point energy unless they say so. The slab is Ti24Si48, with its lowest 30 atoms held, in a cell of 1.36 nm² by 25 Å, with a dipole correction. Its k-mesh is 2×2 shifted for structures and 3×3 for energies, which are extrapolated from a Gaussian smearing of 0.2 eV. Each energy had a search for lower electronic states. rev-vdW-DF2's also tested for a magnet, and the other methods have spin only where it found one. Wavenumbers are with the slab held still, so by the reduced mass the stretch of a bond to one of its atoms is too low, by up to about half where that atom is much the lighter. Reactants and products are each at their lowest found, and apart, from runs that aren't among those timed here. Atoms count as bonded within 1.22 times the sum of their covalent radii plus 0.1 Å, and hollows of different stacking aren't told apart.", "search": "The learned potential PET-MAD began 18 scans and 40 guesses with the bonds half made, and refined the lowest, which it also tried at 24 other places. Another learned potential climbed from 32 copies of the lowest tops. DFT tried 4 of the lowest paths, and a lower one may exist. Moves between sites and conformers are taken to be faster than the step. One calculator jumped between all these structures, which is the likely cause of any warning on its trajectory's energy.", "known_errors": ["Against 15 barriers of small molecules on Ru, Rh, Ir and NiAl, derived from measurements (three are those of functionals that match molecular beams, one of them RPBE), the mean absolute error was 0.41 eV (46% of the mean size) in rev-vdW-DF2, 0.50 (55%) in r²SCAN+rVV10, 0.35 (39%) in optB88-vdW and 0.16 (18%) in RPBE. On average rev-vdW-DF2 put the 7 from the gas 0.56 eV (77%) too low, the 5 splittings on the surface 0.29 eV (31%) too low and the 3 recombinations 0.28 eV (22%) too high. In rev-vdW-DF2, 29 differences between them of over 0.2 eV (0.87 on average) were 58% off, and 86% had the right sign. So rev-vdW-DF2 missed our pass mark (0.2 eV and 25%, with differences under 50% off and 85% right in sign). RPBE met it. Trends between faces are barely tested. No measured case had a halogen, a precursor or a large ligand, or was on Mo or a silicide.", "A random 162 steps were searched again on PET-MAD alone, about three times as hard and from another seed. In rev-vdW-DF2 its top was over 0.1 eV lower (about 14% of a typical barrier) in 24, and that much higher in 11. Only 10 of the lower ones were converged saddles that lead to the products, and those were at most 0.5 eV lower.", "As a test of the program alone, VASP made r²SCAN+rVV10 single points on the same structures for 1099 steps of smaller fragments without spin. Its barriers differed from our DFT code's by a mean 0.004 eV (0.6% of their mean size), and by at most 0.03."], "outcome": "The top is a saddle that was converged on DFT's forces, with a negative curvature along its mode. DFT relaxations from its two sides gave the structures before and after it. Those could stop at 0.05 eV/Å, so either may be a shelf and no true minimum.", "top_above_the_reactants_eV": {"rev-vdW-DF2": 0.37, "r²SCAN+rVV10": 0.42, "optB88-vdW": 0.39, "RPBE": 0.53, "range": "0.16 eV, 37% of their mean size (0.05 eV without RPBE)"}, "reaction_energy_eV": {"rev-vdW-DF2": -0.14, "r²SCAN+rVV10": -0.18, "optB88-vdW": -0.18, "RPBE": -0.29, "range": "0.15 eV, 76% of their mean size (0.04 eV without RPBE)", "signs": "agree"}, "rates": {"about": "By transition-state theory, at kT/h over the highest in free energy of the top and the two sides, with no tunnelling, diffusion or count of equivalent paths. Where two fragments meet, a constant is per site, and is to be multiplied by both coverages. The adsorbate's atoms vibrate harmonically on a rigid slab, with imaginary modes and those under 50 cm⁻¹ raised to that, which understates the entropy of what is loosely bound.", "°C": [200, 300, 400], "forward": {"rev-vdW-DF2_zero_point_change_to_the_top_eV": -0.03, "rev-vdW-DF2_prefactor_over_the_top_at_300_°C_per_s": "3.0e+12", "log10_rate_constant_per_s": {"rev-vdW-DF2": [8.8, 9.5, 10.0], "r²SCAN+rVV10": [8.3, 9.0, 9.6], "optB88-vdW": [8.7, 9.4, 9.8], "RPBE": [7.2, 8.1, 8.8], "range": [1.6, 1.4, 1.2], "range_without_RPBE": [0.5, 0.5, 0.4]}}, "backward": {"rev-vdW-DF2_zero_point_change_to_the_top_eV": -0.07, "rev-vdW-DF2_prefactor_over_the_top_at_300_°C_per_s": "4.7e+12", "log10_rate_constant_per_s": {"rev-vdW-DF2": [7.9, 8.8, 9.4], "r²SCAN+rVV10": [6.9, 7.9, 8.7], "optB88-vdW": [7.3, 8.3, 9.0], "RPBE": [4.6, 6.1, 7.1], "range": [3.3, 2.7, 2.3], "range_without_RPBE": [1.0, 0.9, 0.7]}}}, "in_rev-vdW-DF2": {"apart": {"cyclo[CH(SiI2)CHCHCHCH]*": "Si to 1 Si and 1 Ti; I to 1 Si", "(Cp)*": "C to 1 Ti (×5)", "SiI2*": "Si to 2 Si and 1 Ti"}, "along_the_path": {"before": {"eV_against_the_top_on_the_structures_mesh": -0.38, "parting_Si2–C4_Å": 1.98, "bonded": "Si to 1 Ti; I to 1 Si"}, "top": {"eV_against_the_top_on_the_structures_mesh": 0.0, "parting_Si2–C4_Å": 2.52, "bonded": "Si to 1 Si and 1 Ti; C to 1 Si"}, "after": {"eV_against_the_top_on_the_structures_mesh": -0.08, "parting_Si2–C4_Å": 3.3, "bonded": "Si to 1 Si and 1 Ti; C to 1 Si"}}, "at_the_top": {"bonds_to_the_slab_Å": {"Si2–Ti(s)": [2.52], "Si2–Si(s)": [2.74], "C10–Si(s)": [2.16]}, "own_bonds_Å": {"I1–Si2": 2.58, "Si2–I3": 2.59, "C4–C6": 1.45, "C6–C8": 1.37, "C8–C10": 1.47, "C4–C12": 1.4, "C10–C12": 1.44}, "bader_charge_e": -0.63, "bader_charges_e": {"I1": -0.42, "Si2": 0.61, "I3": -0.42, "C4": -0.15, "C6": -0.04, "C8": -0.07, "C10": -0.35, "C12": -0.04}, "work_function_eV": {"clean": 4.68, "with_it": 4.65}, "d_band_centre_of_the_bonded_atoms_when_clean_eV": 1.13, "largest_move_of_a_slab_atom_Å": 0.25, "wavenumbers_cm-1": "144i 20 31 43 60 66 94 96 115 140 146 188 217 265 317 559 569 726 764 785 807 827 882 893 959 987 1032 1049 1096 1218 1291 1352 1388 1474 2912 3106 3116 3122 3145", "structure_Å": "I1 0.00 0.00 2.76; Si2 -2.20 -0.41 1.48; I3 -2.98 -2.50 2.78; C4 -3.46 1.17 2.99; H5 -3.34 0.37 3.72; C6 -2.67 2.39 2.97; H7 -1.72 2.53 3.47; C8 -3.31 3.31 2.18; H9 -2.97 4.32 1.96; C10 -4.54 2.71 1.65; H11 -5.46 3.31 1.54; C12 -4.63 1.40 2.25; H13 -5.46 0.70 2.12; Ti(s) -2.84 0.02 -0.93; Si(s) -0.92 -1.56 -0.66; Si(s) -4.06 2.25 -0.41"}}, "notes_on_the_results": {"doubts": ["(Cp)* moves an atom of the slab by 1.39 Å, so it doesn't simply lie on the face as that was cut."]}, "run_times": ["a search for a fragment's poses with the learned potential PET-MAD (85 atoms): 1,108 s on 16 vCPUs (AMD EPYC).", "a search for a step's saddles with the learned potential PET-MAD (85 atoms): 1,224 s on 16 vCPUs (AMD EPYC).", "rev-vdW-DF2 search for a saddle and its ends in our DFT code, with the learned potential PET-MAD choosing the steps, 2 runs (85 atoms): 204 to 612 s each on 16 vCPUs (AMD EPYC).", "rev-vdW-DF2 relaxation of a slab in our DFT code (72 atoms): 25 s on 16 vCPUs (AMD EPYC).", "rev-vdW-DF2 single point on a slab in our DFT code, with a search for lower electronic states, 3 runs (72 to 85 atoms): 14 to 309 s each on 16 vCPUs (AMD EPYC).", "r²SCAN+rVV10 single point on a slab in our DFT code, with a search for lower electronic states, 2 runs (72 to 85 atoms): 85 to 111 s each on 16 vCPUs (AMD EPYC).", "optB88-vdW single point on a slab in our DFT code, with a search for lower electronic states, 2 runs (72 to 85 atoms): 27 to 75 s each on 16 vCPUs (AMD EPYC).", "RPBE single point on a slab in our DFT code, with a search for lower electronic states, 2 runs (72 to 85 atoms): 19 to 38 s each on 16 vCPUs (AMD EPYC).", "searches for saddles and their ends with a learned potential, and not DFT (85 atoms): 27 s on one shared H100.", "rev-vdW-DF2 force constants of an adsorbate by finite differences in our DFT code, 3 runs (85 atoms): 391 to 547 s each on 16 vCPUs (AMD EPYC, Intel Xeon)."]}